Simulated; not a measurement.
{"formula": "Na2MgH4", "space_group": "I4_1/acd", "property": "relaxed structure and formation energy", "method": {"name": "r²SCAN", "program": "dft", "known_error": "On compounds other than oxides and halides in our tests, it missed measured formation enthalpies by 0.06 eV per atom and volumes by 1.6% on average. Its competing phases and elements may have used any of our builds. Put on one zero, their energies agreed within 0.13 meV per atom in nine of ten, but about one magnetic run in fifty ended in another state."}, "notes": ["A learned potential took the relaxation's first steps, and DFT finished it. No distortion of lower symmetry was looked for, except any that an order of spins or orbitals brings, so the crystal may be unstable against one.", "The hull is built from a list of measured and predicted phases of these elements, in the same method. Most of those were relaxed by a learned potential and then loosely by DFT, which in a few left the potential's cell as it was.", "The formation energy leaves out zero-point energy, which matters with so much hydrogen.", "A label such as H1 counts that element's sites, in the structure's order.", "The formation energy is relative to bcc Na, hcp Mg and H₂ molecules.", "The gap in r²SCAN is typically 20 to 30% too narrow, by our tests."], "values": {"formation_energy_eV_per_atom": -0.287, "energy_above_hull_meV_per_atom": 9, "cohesive_energy_eV_per_atom": 2.17, "band_gap_eV": 4.11, "gap_is_direct": false, "least_direct_gap_eV": 4.22, "density_g_per_cm3": 1.45, "volume_Å3_per_atom": 12.13, "magnetic_order": "none", "dimensions_of_bonding": 3, "is_polar": false, "nearest_neighbours_Å": {"Mg–H": 1.91, "Na–H": 2.28}, "neighbours": {"Na": "7 H (1 at 2.28, 2 at 2.35 and 4 at 2.63 Å)", "Mg": "6 H (4 at 1.91 and 2 at 2.00 Å) [MgH₆ octahedron]", "H1": "1 Mg at 2.00 Å and 5 Na (1 at 2.28 and 4 at 2.63 Å)", "H2": "2 Mg at 1.91 Å (155° apart) and 2 Na at 2.35 Å"}, "shortest_distances_of_other_pairs_Å": {"Na–Mg": 3.22, "Na–Na": 3.57, "Mg–Mg": 3.72}, "lowest_mixture_of_other_formulas": [{"formula": "NaMgH3", "space_group": "Pnma", "share_of_atoms": 0.714, "formation_energy_eV_per_atom": -0.299, "structure_is_from": "the Materials Project"}, {"formula": "NaH", "space_group": "Fm-3m", "share_of_atoms": 0.286, "formation_energy_eV_per_atom": -0.288, "structure_is_from": "the Materials Project"}], "energy_above_that_mixture_meV_per_atom": 9}, "structure": {"origin_choice": 2, "cell": {"a": 5.261, "c": 24.54}, "sites": [["Na", "16d", 0, 0.25, 0.0492], ["Mg", "8a", 0, 0.25, 0.375], ["H", "16d", 0, 0.25, 0.2935], ["H", "16f", 0.1938, 0.4438, 0.125]], "relaxed_in": "r²SCAN", "before_relaxation": {"source": "a calculated one from the Alexandria database", "space_group": "I4_1/acd", "origin_choice": 2, "cell": {"a": 5.265, "c": 24.494}, "sites": [["Na", "16d", 0, 0.25, 0.0489], ["Mg", "8a", 0, 0.25, 0.375], ["H", "16d", 0, 0.25, 0.2932], ["H", "16f", 0.1919, 0.4419, 0.125]]}}, "notes_on_the_results": {"notes": ["Through its 7 H, Na shares edges with 9 Na and 4 Mg, and corners with 4 Na and 1 Mg. Through its 6 H, Mg shares edges with 8 Na, and corners with 2 Na and 4 Mg (Mg–H–Mg 155°).", "Another structure of this formula, one built by analogy with a form of K₂MgH₄, in space group I4/mmm, lies 7 meV per atom above the crystal.", "No moments survive from a start with parallel spins.", "The band gap is indirect, from a point near k = (0.31, 0.31, 0) to a point near k = (0.44, 0.44, 0). At their nearest, the two edges' k-points lie 0.23 Å⁻¹ apart. The least direct gap lies at a point near k = (0.41, 0.41, 0). Here k is in the reciprocal axes of the conventional cell."]}, "run_times": {"relaxation_and_ground_state": ["The learned potential PET-MAD, first guess at the structure, which DFT may not use (28 atoms): 12 s on 4 vCPUs (AMD EPYC).", "r²SCAN single point, 2 runs (28 atoms): 11 s (147 k-points) and 15 s (25 k-points, spin-polarised) on 4 vCPUs (Intel Xeon).", "r²SCAN relaxation (28 atoms, 25 k-points, 4 steps): 11 s on 4 vCPUs (Intel Xeon).", "r²SCAN single point with band energies, 2 runs (28 atoms, 25 k-points): 3 s (bands at 51 k-points) and 3 s (bands at 24 k-points) on 16 vCPUs (AMD EPYC).", "Together these used 4.9 vCPU-minutes."]}}